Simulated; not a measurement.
{"property": "binding of a point defect to a dislocation", "host": "AlAs", "host_structure": "zinc-blende", "dislocation": "30° Shockley partial", "burgers_vector": "1/6⟨112⟩, 2.32 Å long", "line": "⟨110⟩", "glide_plane": "{111}", "core": "As core", "form": "glide set, with its core atoms paired along the line", "defect": "Mn in place of Al", "series": ["Substitutes for Al, and its vacancy, at the 30° Shockley partial (As core) in AlAs, by defect", "Mn in place of Al at the dislocations of AlAs, by dislocation"], "definition": "The defect's energy in the perfect crystal less that at its best place found at the core, each over the same cell without it, so that a positive value means attraction. The defect is defined by the atoms added and removed, and may take any shape. The main value has the Fermi level at the middle of each method's own gap, and on each side the charge that HSE06 makes stable there, among those found. The cores' own bands keep their filling.", "cell": "A periodic cell of 576 atoms, 16.1 Å long along the line, has two straight dislocations of opposite sign, joined by a ribbon of intrinsic stacking fault. Each lies 19 Å from the nearest other, and the cell was strained to cancel its mean stress, except along the line. The two cores are chemically unlike, and can carry opposite charges, which shifts each one's electrostatic potential. One dislocation takes the defect.", "method": "Plane-wave PAW DFT in our DFT code, at 0 K, with no vibrations or spin–orbit coupling. Every run has a cutoff of 330 eV (the middle of its fade, and below the program's default for many elements), with our DFT code's larger frozen core for As, and Gaussian smearing of 0.01 eV. r²SCAN relaxed the structures, at its own lattice. The values in HSE06 and a dielectric-dependent r²SCAN hybrid (12.1% exact exchange, which is 1/ε∞ in r²SCAN) are single points on those. Each supercell's energy follows our DFT code's search for lower electronic states, magnetic ones included. The reference is a perfect supercell of 576 atoms with the same length along the line. Forces are under 0.02 eV/Å, at the k-point (¼, ¼, ¼). Charged cells have Kumagai and Oba's correction, with r²SCAN's static permittivity (a mean of 10.3), and the two cells are aligned by the potential at the atoms farthest from the cores. A charge counts only where our own test finds its carriers bound to the defect, and not spread through the cell or along a core. A carrier that only a hybrid's own relaxation would trap is missed.", "search": "At the core the learned potential PET-OMat made 67 relaxations, from unlike sites and from random leaps. At each charge of the main search another learned potential relaxed 47 starts. DFT relaxed 17 structures: the lowest of those and some sites picked for their strain or bonding, and at other charges its own lowest. The perfect crystal was searched likewise, with 5 in DFT.", "known_errors": "This kind of calculation missed its small check against measurements. In Si, r²SCAN binds neutral O 44% and neutral B 90% more strongly than measured, and neutral Au 53% more weakly, though measurements average over sites. A weaker check of sites, mostly against images of nitride alloys, passed with 9 of 10: in eight cases in GaN, AlN and diamond (four from one experiment) r²SCAN puts the solute on the observed side of the core, as its size alone would, and in GaN it picks the dislocation that gathers more Al, but not the one that gathers more Mg. Binding energies in other hosts, and the charge levels, are unchecked. In 15 repeats, a cell with 1.8 times the atoms changed r²SCAN's binding by 0.025 eV (3%) on average, and by up to 0.08 eV (20%) for a charged dopant in GaAs. In 5, a longer line changed it by 0.016 eV (1%) on average. In 29 random cases, two searches from different seeds, one twice as wide and neither with exchanges of atoms, gave main values within 0.05 eV in 25. For a vacancy and an interstitial in SiC they differed by 0.6 and 0.7 eV (19 and 66%). In 6 cases the energy at some charge differed by over 0.1 eV, so the other charges and the levels are less sure. On 67 bindings in 14 semiconductors, r²SCAN in VASP differed by 0.024 eV (2%) on average, and at most by 0.18 eV (43%), for Cu in InP. That leaves out five in which VASP ended in another spin state, and those in which it gave no value. In 58 tests of r²SCAN, PBEsol and RPBE on small cells, these settings gave forces within 0.5% of those at 600 eV with the default cores.", "doubts": ["A charged defect's binding here includes the electrostatic potential of a charged line, which depends on the distance to the other core, and in a real crystal on its screening."], "charge": {"at_the_core": -1, "in_the_perfect_crystal": -1}, "binding_energy_eV": {"r²SCAN": 0.54, "HSE06": 0.56, "dielectric-dependent r²SCAN hybrid": 0.57}, "agreement": "All find attraction. They span 0.03 eV, or 5% of their mean size.", "by_charge": {"+2": {"r²SCAN at the core": "not calculated", "r²SCAN in the perfect crystal": "4 As at 2.47 Å, 2.0 μB, and metastable, as freeing carriers to a band gains 0.13 eV"}, "+1": {"r²SCAN at the core": "not calculated", "r²SCAN in the perfect crystal": "4 As at 2.47–2.48 Å, 3.0 μB"}, "0": {"r²SCAN at the core": "leaves holes in a band", "r²SCAN in the perfect crystal": "4 As at 2.49 Å, 4.0 μB"}, "−1": {"r²SCAN at the core": "4 As at 2.52–2.57 Å, 5.0 μB", "r²SCAN in the perfect crystal": "4 As at 2.51 Å, 5.0 μB", "binding_eV": {"r²SCAN": 0.54, "HSE06": 0.56}}, "−2": {"r²SCAN at the core": "5 As at 2.49–2.95 Å, 4.0 μB, but not stable while the clean core is neutral, so the core itself may hold these carriers", "r²SCAN in the perfect crystal": "leaves electrons in a band"}, "−3": {"r²SCAN at the core": "4 As at 2.53–2.62 Å, 5.0 μB, but not stable while the clean core is neutral, so the core itself may hold these carriers", "r²SCAN in the perfect crystal": "not calculated"}}, "charge_levels": {"about": "Transitions between the charges that count, in eV above the perfect crystal's valence edge, so with no shallow, hydrogen-like ones. HSE06 has only the charges that r²SCAN makes stable in or near its gap, at the core or in the crystal. The core's are given only within the window in which the clean core stays neutral, as judged by the clean array's bands and by opening a bond to trap two carriers.", "r²SCAN": {"crystal's_gap": 1.81, "in_the_perfect_crystal": {"+1/0": 0.06, "0/−1": 0.38}, "window": [0.69, 1.05], "at_the_core": "none found", "binding_eV_with_the_Fermi_level_at_the_window's_ends": [0.54, 0.54]}, "HSE06": {"crystal's_gap": 2.09, "in_the_perfect_crystal": {"+1/0": 0.03, "0/−1": 0.34}, "window": [0.68, 1.34], "at_the_core": "none found", "binding_eV_with_the_Fermi_level_at_the_window's_ends": [0.56, 0.56]}}, "structures_in_r²SCAN": {"about": "Of the main states. Atoms are given in Å from the guest, with z along the line, and at the core y normal to {111}. The crystal's nearest neighbours are 2.46 Å apart. A Löwdin charge depends on its basis, and suits only a comparison of the two places.", "clean_core": {"period_ang": 8.03, "in_8.03_ang_of_line": {"rings_of_3_4_5_or_7_atoms": {"5": 3}, "atoms_without_their_four_usual_neighbours": {"As bonded to 3 Al and 1 As": 2}}, "shortest_and_longest_bonds_ang": {"Al–As": [2.41, 2.55], "As–As": [2.53, 2.53]}, "least_and_greatest_bond_angle_deg": [91, 125]}, "at_the_core": {"ang_from_the_core's_middle": 1.8, "side": "level with its middle", "clean_site's_Voronoi_volume_percent_over_the_crystal's": 7.8, "clean_site's_neighbours": {"As": 4}, "electron's_potential_energy_at_the_clean_site_over_the_far_atoms'_eV": -0.46, "nearest_atoms": "4 As at 2.52–2.57 Å", "ang_off_its_site": 0.04, "host_atoms_that_moved_over_0.3_bonds": 0, "Lowdin_charge_e": 1.09, "moment_added_to_the_cell_muB": 5.0, "guest's_Hirshfeld_moment_muB": 4.44, "charge_correction_eV": 0.07, "atoms": ["Mn 0.00 0.00 0.00", "As 1.36 -0.90 1.92", "As -0.24 2.44 -0.63", "As 1.17 -0.80 -2.11", "As -2.10 -1.00 1.10", "Al -1.44 3.21 1.33", "Al 0.17 -0.02 3.82", "Al 2.08 3.26 -0.47", "Al -2.09 -3.37 0.43", "Al 3.58 0.00 1.82", "Al 1.35 -3.23 -1.96", "Al 3.46 0.01 -2.21", "Al 1.41 -3.32 2.09", "As -0.19 2.41 3.41", "Al 0.21 0.01 -4.21", "As -2.04 -1.02 3.60", "Al -4.25 0.02 0.75", "As 3.33 2.45 1.56"]}, "in_the_perfect_crystal": {"nearest_atoms": "4 As at 2.51 Å", "ang_off_its_site": 0.0, "host_atoms_that_moved_over_0.3_bonds": 0, "Lowdin_charge_e": 1.09, "moment_added_to_the_cell_muB": 5.0, "guest's_Hirshfeld_moment_muB": 4.4, "charge_correction_eV": 0.07, "atoms": ["Mn 0.00 0.00 0.00", "As 1.19 -0.84 2.05", "As 1.19 -0.84 -2.04", "As 0.00 2.51 0.00", "As -2.37 -0.84 0.00", "Al 0.03 -0.02 -4.00", "Al 0.03 -0.02 4.01", "Al -1.14 3.29 -1.99", "Al -3.48 -0.02 -1.99", "Al -3.48 -0.02 1.99", "Al -1.14 3.29 1.99", "Al 2.30 3.29 0.00", "Al 3.47 -0.02 2.02", "Al -2.33 -3.27 0.00", "Al 1.17 -3.26 2.02", "Al 3.47 -0.02 -2.02", "Al 1.17 -3.27 -2.02"]}}, "run_times": ["r²SCAN relaxation of the host alone in the dipole's cell, with a search for lower electronic states, in our DFT code (576 atoms): 28 s on one H100.", "a search of a defect's sites and shapes, with the learned potential PET-OMat, 2 runs (576 atoms): 200 to 313 s each on 16 vCPUs (AMD EPYC).", "r²SCAN relaxation of the defect in the dipole's cell, with a search for lower electronic states, in our DFT code, 17 runs (576 atoms): 47 to 108 s each on one H100.", "relaxations with a learned potential, and not DFT, 10 runs (576 atoms): 4 to 8 s each on one shared H100.", "r²SCAN relaxation of the host after the guest has left, in the dipole's cell, with a search for lower electronic states, in our DFT code, 2 runs (576 atoms): 38 to 46 s each on one H100.", "HSE06 single point of the defect in the dipole's cell, with a search for lower electronic states, in our DFT code, 2 runs (576 atoms): 95 to 120 s each on one H100.", "HSE06 single point of the host alone in the dipole's cell, with a search for lower electronic states, in our DFT code (576 atoms): 48 s on one H100.", "r²SCAN relaxation of carriers that the clean core traps, in the dipole's cell, with a search for lower electronic states, in our DFT code, 2 runs (576 atoms): 32 to 42 s each on one H100.", "HSE06 single point of carriers that the clean core traps, in the dipole's cell, with a search for lower electronic states, in our DFT code (576 atoms): 60 s on one H100.", "dielectric-dependent r²SCAN hybrid single point of the defect in the dipole's cell, with a search for lower electronic states, in our DFT code (576 atoms): 125 s on one H100.", "dielectric-dependent r²SCAN hybrid single point of the host alone in the dipole's cell, with a search for lower electronic states, in our DFT code (576 atoms): 67 s on one H100.", "r²SCAN relaxation of the host alone in the perfect supercell, with a search for lower electronic states, in our DFT code (576 atoms): 24 s on one H100.", "r²SCAN relaxation of the defect in the perfect supercell, with a search for lower electronic states, in our DFT code, 5 runs (576 atoms): 51 to 74 s each on one H100.", "HSE06 single point of the defect in the perfect supercell, with a search for lower electronic states, in our DFT code, 4 runs (576 atoms): 94 to 199 s each on one H100.", "HSE06 single point of the host alone in the perfect supercell, with a search for lower electronic states, in our DFT code (576 atoms): 50 s on one H100.", "dielectric-dependent r²SCAN hybrid single point of the defect in the perfect supercell, with a search for lower electronic states, in our DFT code (576 atoms): 115 s on one H100.", "dielectric-dependent r²SCAN hybrid single point of the host alone in the perfect supercell, with a search for lower electronic states, in our DFT code (576 atoms): 72 s on one H100."]}